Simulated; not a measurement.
{"material": "amorphous SiO₂/largely crystalline HfO₂ with an oxide layer of 50% Mo and 50% Ti", "family": "dipole layers between amorphous silica and largely crystalline hafnia", "design": {"dopant": "Mo", "codopant": "Ti", "share": 50}, "added_cations_1e14_per_cm2": {"Mo": 3.63, "Ti": 3.63}, "method": "Learned potentials made this structure. NEP89 quenched the two films, and PET-MAD relaxed them, and then, with every mass set to 25 u, melted the middle of the stack at 5000 K, held it at 3200 K for 4.5 ps, cooled it to 1400 K in 9 ps and then to 100 K, and relaxed it. r²SCAN at 500 eV (PAW, Γ point, dipole correction) then relaxed it for up to 12 steps, towards 0.12 eV/Å. Atoms tagged 0 stayed where the potentials put them, and those tagged 2 moved as one body. The undoped stacks' and crystalline oxides' values were calculated beforehand in the DFT code, with the same PAW files. A threshold shift is the vacuum step of a blank, which is the same stack with a layer of HfO₂, less this stack's.", "check_against_measurements": "This method missed its check: for six elements, differences between mean shifts were 0.32 V off, where 0.25 was allowed and predicting no change gives 0.44. That supports a large change's direction, and not its size. The other quantities are unchecked. No measured shift was compared for Mo. Measured with Ti alone, in other stacks: about +0.25 V for 1 nm of its oxide (Maeng et al., Applied Physics Letters 96, 082905, 2010).", "limits": "There is no silicon channel, gate metal or fixed charge, and the layer was put at the interface by hand. The potentials have no explicit long-range electrostatics. PET-MAD's energies favour large dipoles more than r²SCAN's do, so it probably exaggerates differences between layers. The slab's free faces can set its gap. The melt's height is fixed by an assumed volume for each oxide, which the added thickness mostly repeats.", "note": "This is one small glass. Its step scatters from glass to glass by 0.6 to 1.2 V, depending on the layer, so only the mean of many is a prediction. A state's shares are as the DFT code divides it among the atoms, and another division would give other shares.", "zero_of_the_shifts": "The blank only adds HfO₂ to HfO₂, which should shift nothing, yet its vacuum step lies 0.26 ± 0.05 V from that of the stack with no layer, for an unknown cause. So the zero of these shifts is unsure by about that much, and those from the blank were mostly more negative than the measured ones.", "threshold_shift_of_all_cells_V": {"mean": -0.268, "standard_error": 0.067, "cells": 127, "mean_from_the_stack_with_no_layer": -0.002}, "r2SCAN": {"vacuum_step_hafnia_less_silica_eV": -1.927, "slab_gap_eV": 1.593, "highest_filled_state_shares": {"O": 0.93, "Si": 0.07, "Hf": 0.0, "Mo": 0.0, "Ti": 0.0}, "lowest_empty_state_shares": {"O": 0.36, "Si": 0.01, "Hf": 0.01, "Mo": 0.55, "Ti": 0.07}, "threshold_shift_V": 0.427, "largest_force_left_eV_per_angstrom": 0.082, "dopants": {"Mo": {"effective_coordination_number": 4.23, "oxygen_bond_angstrom": 1.813, "share_of_its_oxygens_on_Si": 0.11, "share_of_its_oxygens_on_Hf": 0.33}, "Ti": {"effective_coordination_number": 4.6, "oxygen_bond_angstrom": 1.893, "share_of_its_oxygens_on_Si": 0.21, "share_of_its_oxygens_on_Hf": 0.42}}, "Si_O_Si_bridges": 44, "oxygens_on_one_Si": 7, "O_O_bonds": 0}, "structure_from_the_learned_potentials": {"cell_angstrom": [10.5, 10.5, 30.0], "elements": "O Si O O O O Si O O O Si O O O Si O O Si O Si O Si O O O Si O Si Si O Si Si O O O O Si O O O O O Si O O O O O Si Si Si Si O O O O O O O O Si O O Si Si Si O O Si O Si O O Hf O Hf Hf Hf Hf O Hf O Hf Hf O O Hf O Hf O Hf O Hf O O Hf O O O Hf O Hf O O O O O O O O O O Hf O O O O O O O O O O O Hf Hf Hf O Hf O O Hf O O O O Hf O Hf O Hf O O O O O Mo O O O O O O O Mo O O Ti O Ti O Ti O O Mo O O O Mo O Ti O", "tags": "0101000010011010010001010111010000100011110111101101010110111110100100111122112212211212121122221111122122211221212221111222122111121211122221211111111111111111111111111111", "positions_angstrom": [[2.121, 7.28, 5.362], [6.505, 8.616, 10.113], [10.264, 1.556, 8.097], [10.386, 9.497, 14.611], [2.691, 8.242, 7.851], [8.355, 8.876, 6.916], [4.831, 10.38, 6.245], [0.05, 10.174, 6.136], [2.444, 9.885, 19.093], [6.27, 8.581, 8.484], [0.687, 0.964, 6.873], [2.51, 9.097, 10.692], [1.42, 2.674, 10.098], [10.127, 7.461, 5.733], [1.384, 8.086, 11.235], [0.096, 8.623, 8.148], [5.405, 4.219, 6.511], [4.818, 5.056, 10.222], [1.073, 3.748, 7.701], [0.381, 2.865, 8.856], [3.674, 9.359, 5.667], [9.121, 5.21, 9.502], [3.021, 3.514, 5.838], [6.616, 7.164, 10.831], [0.8, 4.905, 5.378], [7.19, 5.83, 11.544], [8.697, 5.509, 11.013], [2.608, 1.129, 13.274], [0.868, 6.426, 5.945], [3.85, 3.759, 10.304], [1.425, 3.586, 6.126], [3.498, 0.993, 8.468], [4.831, 1.484, 5.771], [4.603, 10.494, 7.838], [7.909, 9.308, 10.638], [6.742, 6.724, 6.754], [9.913, 8.779, 6.686], [4.023, 2.496, 8.07], [3.532, 0.824, 10.055], [1.96, 4.756, 11.768], [9.518, 1.335, 14.991], [9.035, 0.126, 12.629], [6.857, 8.356, 6.998], [4.003, 6.213, 11.057], [1.969, 7.246, 12.484], [9.637, 3.706, 9.469], [6.174, 4.672, 11.052], [1.055, 6.288, 7.564], [2.943, 5.951, 12.291], [8.129, 6.926, 14.057], [1.317, 7.613, 8.454], [8.943, 9.18, 11.884], [0.813, 2.128, 5.723], [10.469, 8.807, 11.474], [2.126, 0.716, 7.615], [3.545, 0.02, 12.554], [4.114, 2.011, 20.667], [6.137, 9.443, 6.002], [7.948, 1.104, 17.152], [1.221, 7.08, 9.969], [3.769, 10.042, 11.031], [8.854, 6.164, 8.359], [7.352, 5.825, 13.154], [5.452, 5.758, 7.125], [10.092, 0.453, 13.797], [3.242, 7.932, 6.333], [4.287, 6.706, 6.518], [5.215, 9.384, 10.757], [4.372, 2.923, 6.527], [5.309, 5.519, 8.731], [2.498, 3.369, 11.118], [1.848, 5.31, 15.336], [2.403, 7.06, 19.007], [7.647, 5.77, 19.367], [2.466, 3.402, 22.617], [4.216, 4.816, 23.103], [4.131, 5.87, 19.198], [9.495, 3.18, 20.505], [4.216, 10.064, 23.117], [5.97, 5.928, 22.823], [5.967, 8.472, 20.474], [9.465, 3.398, 22.621], [0.716, 4.814, 23.103], [2.445, 8.432, 20.507], [10.481, 3.996, 13.776], [2.466, 0.676, 22.821], [9.437, 8.502, 20.497], [4.215, 8.69, 24.588], [0.755, 0.592, 19.29], [7.712, 3.441, 24.576], [4.245, 0.567, 19.217], [7.785, 2.038, 20.577], [9.467, 2.148, 24.205], [2.465, 8.65, 22.633], [4.212, 3.444, 24.574], [0.717, 10.062, 23.117], [3.014, 1.188, 14.856], [7.719, 9.808, 20.925], [0.794, 2.026, 20.704], [0.746, 5.83, 19.311], [4.276, 7.289, 20.651], [7.718, 4.814, 23.107], [0.716, 6.248, 24.634], [9.508, 9.913, 18.999], [4.217, 1.005, 24.633], [5.963, 3.404, 22.619], [5.964, 8.652, 22.633], [0.764, 4.554, 20.959], [7.671, 7.28, 20.69], [0.717, 1.004, 24.635], [0.719, 3.443, 24.574], [1.092, 2.866, 16.113], [2.466, 7.395, 24.212], [2.446, 4.587, 18.982], [7.722, 6.248, 24.637], [9.466, 0.671, 22.826], [5.968, 0.676, 22.823], [9.43, 7.154, 18.825], [9.717, 2.034, 18.738], [5.902, 1.814, 18.953], [0.681, 9.813, 20.963], [9.467, 5.926, 22.819], [9.464, 8.648, 22.632], [4.216, 6.249, 24.632], [5.93, 3.167, 20.483], [7.715, 10.062, 23.119], [5.966, 2.152, 24.204], [5.728, 5.405, 15.502], [2.484, 3.222, 20.466], [7.646, 4.509, 21.007], [0.451, 0.513, 17.096], [2.467, 2.153, 24.203], [4.254, 9.801, 20.935], [2.465, 5.928, 22.818], [2.469, 1.905, 18.57], [9.397, 4.679, 19.215], [7.621, 0.631, 19.114], [7.716, 1.003, 24.638], [9.468, 7.394, 24.212], [0.716, 8.69, 24.588], [5.968, 7.397, 24.214], [4.173, 4.558, 20.93], [7.712, 8.688, 24.59], [5.955, 7.074, 18.678], [4.057, 0.603, 17.06], [9.166, 3.759, 16.231], [10.164, 9.503, 16.411], [3.16, 8.943, 14.938], [7.71, 6.035, 17.216], [5.322, 8.517, 16.57], [8.514, 8.075, 12.992], [3.73, 3.502, 16.184], [5.926, 4.611, 19.067], [5.556, 10.304, 14.445], [6.052, 6.77, 16.577], [3.761, 5.607, 13.65], [0.63, 7.305, 20.737], [3.702, 5.204, 15.466], [2.837, 2.473, 12.42], [2.807, 2.057, 16.587], [8.603, 8.796, 16.703], [9.4, 2.023, 16.77], [5.98, 9.836, 18.991], [0.597, 8.143, 16.878], [0.264, 4.354, 15.39], [1.018, 0.828, 13.17], [0.225, 5.602, 17.22], [7.049, 7.51, 15.141], [4.433, 9.842, 15.618], [9.382, 6.392, 15.0], [9.452, 6.779, 16.938], [4.142, 6.22, 17.034]]}, "structure_after_r2SCAN": {"cell_angstrom": [10.5, 10.5, 30.0], "elements": "O Si O O O O Si O O O Si O O O Si O O Si O Si O Si O O O Si O Si Si O Si Si O O O O Si O O O O O Si O O O O O Si Si Si Si O O O O O O O O Si O O Si Si Si O O Si O Si O O Hf O Hf Hf Hf Hf O Hf O Hf Hf O O Hf O Hf O Hf O Hf O O Hf O O O Hf O Hf O O O O O O O O O O Hf O O O O O O O O O O O Hf Hf Hf O Hf O O Hf O O O O Hf O Hf O Hf O O O O O Mo O O O O O O O Mo O O Ti O Ti O Ti O O Mo O O O Mo O Ti O", "tags": "0101000010011010010001010111010000100011110111101101010110111110100100111122112212211212121122221111122122211221212221111222122111121211122221211111111111111111111111111111", "positions_angstrom": [[2.121, 7.28, 5.362], [6.384, 8.652, 10.102], [10.264, 1.556, 8.097], [10.726, 9.667, 14.116], [2.691, 8.242, 7.851], [8.355, 8.876, 6.916], [4.831, 10.38, 6.245], [0.05, 10.174, 6.136], [2.174, 10.115, 18.995], [6.27, 8.581, 8.484], [0.687, 0.964, 6.873], [2.321, 9.208, 10.675], [1.391, 2.681, 10.118], [10.127, 7.461, 5.733], [1.243, 8.135, 11.198], [0.096, 8.623, 8.148], [5.405, 4.219, 6.511], [4.738, 5.135, 10.2], [1.073, 3.748, 7.701], [0.381, 2.865, 8.856], [3.674, 9.359, 5.667], [9.064, 5.192, 9.493], [3.021, 3.514, 5.838], [6.556, 7.199, 10.797], [0.8, 4.905, 5.378], [7.09, 5.858, 11.514], [8.577, 5.469, 10.992], [2.519, 1.338, 13.155], [0.868, 6.426, 5.945], [3.731, 3.884, 10.174], [1.425, 3.586, 6.126], [3.498, 0.993, 8.468], [4.831, 1.484, 5.771], [4.603, 10.494, 7.838], [7.739, 9.428, 10.603], [6.742, 6.724, 6.754], [9.913, 8.779, 6.686], [4.023, 2.496, 8.07], [3.506, 0.862, 10.051], [1.865, 4.826, 11.732], [9.564, 1.197, 14.918], [9.008, 0.295, 12.42], [6.857, 8.356, 6.998], [3.914, 6.298, 11.026], [1.85, 7.328, 12.457], [9.63, 3.708, 9.461], [6.036, 4.715, 11.095], [1.055, 6.288, 7.564], [2.829, 6.043, 12.238], [7.922, 7.128, 13.996], [1.317, 7.613, 8.454], [8.812, 9.301, 11.8], [0.813, 2.128, 5.723], [10.283, 8.776, 11.375], [2.126, 0.716, 7.615], [3.36, 0.107, 12.522], [3.842, 2.252, 20.564], [6.137, 9.443, 6.002], [7.8, 1.356, 17.078], [1.198, 7.086, 9.965], [3.634, 10.074, 11.023], [8.848, 6.166, 8.359], [7.234, 5.971, 13.116], [5.452, 5.758, 7.125], [10.123, 0.632, 13.52], [3.242, 7.932, 6.333], [4.287, 6.706, 6.518], [5.048, 9.337, 10.758], [4.372, 2.923, 6.527], [5.309, 5.519, 8.731], [2.458, 3.467, 11.068], [1.632, 5.449, 15.272], [2.136, 7.312, 18.867], [7.353, 6.0, 19.225], [2.18, 3.632, 22.474], [3.931, 5.046, 22.959], [3.838, 6.105, 19.061], [9.266, 3.441, 20.331], [3.93, 10.294, 22.973], [5.685, 6.158, 22.679], [5.683, 8.702, 20.354], [9.179, 3.629, 22.478], [0.43, 5.044, 22.959], [2.166, 8.656, 20.384], [10.214, 4.338, 13.68], [2.18, 0.906, 22.677], [9.175, 8.792, 20.376], [3.929, 8.92, 24.445], [0.496, 0.828, 19.171], [7.426, 3.671, 24.432], [3.95, 0.805, 19.114], [7.578, 2.294, 20.314], [9.181, 2.378, 24.061], [2.18, 8.88, 22.489], [3.927, 3.674, 24.43], [0.431, 10.292, 22.973], [2.734, 1.324, 14.774], [7.383, 10.045, 20.8], [0.519, 2.247, 20.617], [0.485, 6.089, 19.158], [4.001, 7.514, 20.518], [7.432, 5.044, 22.963], [0.43, 6.478, 24.49], [9.194, 10.299, 18.99], [3.931, 1.235, 24.49], [5.677, 3.634, 22.475], [5.678, 8.882, 22.49], [0.489, 4.792, 20.8], [7.423, 7.53, 20.504], [0.431, 1.234, 24.491], [0.433, 3.673, 24.43], [0.785, 3.113, 16.036], [2.181, 7.625, 24.069], [2.164, 4.833, 18.837], [7.436, 6.478, 24.493], [9.18, 0.901, 22.682], [5.682, 0.907, 22.679], [9.274, 7.57, 18.64], [9.73, 2.424, 18.488], [5.597, 2.038, 18.821], [0.422, 10.035, 20.84], [9.182, 6.156, 22.675], [9.178, 8.878, 22.488], [3.93, 6.479, 24.489], [5.66, 3.403, 20.331], [7.429, 10.292, 22.975], [5.681, 2.382, 24.06], [5.542, 5.577, 15.506], [2.205, 3.454, 20.328], [7.358, 4.739, 20.857], [0.471, 0.631, 16.975], [2.181, 2.383, 24.059], [3.984, 10.031, 20.81], [2.179, 6.158, 22.674], [2.22, 2.154, 18.494], [9.119, 4.999, 19.085], [7.287, 0.818, 18.959], [7.431, 1.233, 24.495], [9.182, 7.624, 24.069], [0.431, 8.92, 24.445], [5.682, 7.627, 24.07], [3.902, 4.792, 20.771], [7.426, 8.918, 24.446], [5.672, 7.287, 18.538], [3.725, 0.791, 16.98], [8.9, 3.882, 16.057], [10.42, 9.733, 15.918], [2.919, 9.132, 14.844], [7.531, 6.432, 17.118], [5.075, 8.729, 16.466], [8.33, 8.32, 12.997], [3.436, 3.653, 16.138], [5.662, 4.837, 18.906], [5.281, 10.562, 14.395], [5.814, 7.014, 16.486], [3.63, 5.735, 13.616], [0.35, 7.537, 20.611], [3.487, 5.347, 15.414], [2.994, 2.644, 12.357], [2.427, 2.252, 16.504], [8.79, 9.166, 16.24], [9.286, 2.2, 16.638], [5.669, 10.035, 18.835], [0.683, 8.32, 16.54], [-0.053, 4.69, 15.297], [0.91, 1.313, 12.866], [-0.07, 5.896, 17.079], [6.818, 7.728, 15.042], [4.147, 10.075, 15.543], [9.179, 6.581, 14.92], [9.281, 7.232, 16.821], [3.873, 6.466, 16.908]]}, "run_times": ["melt and quench of 2 cells with the learned potential PET-MAD, 64 runs (172 atoms): 2,129 to 6,232 s each on 4 vCPUs (AMD EPYC, Intel Xeon).", "r²SCAN relaxation, 128 runs (172 atoms): 163 to 1,168 s each on 16 vCPUs (AMD EPYC, Intel Xeon).", "HSE06 single point, 4 runs (172 atoms): 788 to 1,011 s each on 16 vCPUs (AMD EPYC)."]}